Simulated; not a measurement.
{"formula": "Mg2ZrCo9", "space_group": "R-3m", "property": "Bader charges", "method": {"name": "r²SCAN, with Bader's analysis of the density", "program": "our DFT code", "known_error": "In our tests on over 100 crystals, our DFT code's and VASP's mean charges of an element differed by 0.01 e in the median, and by about 0.3 e at most, in perchlorates, where our DFT code's match a calculation with all the electrons."}, "notes": ["Sites are numbered by element in the order of the structure's list, and are given only where an element's atoms differ by 0.05 e or more.", "A Bader charge is not an oxidation state: in a salt it's usually smaller, and in an alloy it also counts how the atoms share the space.", "Our own script averages the atoms' charges, and gives any maximum of the density on a bond between two like atoms of a non-metal or metalloid to those atoms.", "Electrons between the atoms, as in an electride, count as an atom's unless the density has a maximum there.", "The remaining notes are on the crystal's structure and ground state.", "r²SCAN puts the magnetic metals Cr, Fe and Co too low in energy beside many of their compounds, so one that has been made can seem unstable, most of all where that element is among its competing phases.", "r²SCAN can give a metal moments that are too large, or that the real one lacks, and can choose the wrong order."], "structure": {"cell": {"a": 4.807, "c": 23.432}, "sites": [["Mg", "6c", 0, 0, 0.1443], ["Zr", "3a", 0, 0, 0], ["Co", "3b", 0, 0, 0.5], ["Co", "6c", 0, 0, 0.3339], ["Co", "18h", 0.1651, 0.8349, 0.2497]], "relaxed_in": "r²SCAN", "starting_structure": "a calculated one from the Alexandria database"}, "values": {"mean_charges_e": {"Mg": 1.58, "Zr": 1.63, "Co": -0.53}, "charges_of_unlike_sites_e": {"Co1": -0.79, "Co2": -0.38, "Co3": -0.54}, "mean_basin_volumes_Å3": {"Mg": 5.5, "Zr": 14.0, "Co": 14.6}}, "ground_state": {"method": "r²SCAN", "program": "our DFT code", "energy_above_hull_meV_per_atom": 40, "magnetic_order": "ferromagnetic"}, "run_times": {"this_property": ["Our DFT code, r²SCAN single point with Bader charges (12 atoms, 700 k-points, spin-polarised): 25 s on 16 vCPUs (AMD EPYC)."]}}